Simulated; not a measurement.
{"formula": "CaMgGe2", "space_group": "Pnma", "property": "orbital make-up of the electronic states", "method": {"name": "r²SCAN, with Löwdin's projections of the states", "program": "our DFT code", "known_error": "In our tests on 61 crystals, our DFT code and VASP agreed within 0.05 eV on a centre and 1 point on a share nine times in ten, but another choice of orbitals often changes a share by 10 to 60% of itself, and typically moves a centre by 0.1 eV, or by 0.3 for an early metal's d and 0.7 for a metal's p."}, "notes": ["Our DFT code projects the states on free atoms' orbitals, made orthogonal by Löwdin's method, and our own script averages over energy, so counts and shares are approximate.", "A shell's centre is the mean energy of the middle 80% of its filled states, over all its element's atoms, and its marks are the means around their 10% and 90% points. Its count includes its share of the bonds, so a formally empty shell has one too.", "Energies are from the Fermi level, and states are counted down to −17 eV. A shell may have gaps between its marks, so its centre is a mean and needn't be a level. Weight in a distant band can pull a mark far out, and the centre too.", "Densities of states are of both spins, and are converged to about 5%, except beside narrow peaks and in dips. Those at the Fermi level are averaged over about 0.1 eV, so beside a steep edge they take in its tail.", "The rest of the states lies in shells that aren't named, such as most elements' outer s, or in no orbital, as between the atoms. Most metals' empty p shells aren't projected on, so their neighbours' counts and shares take in part of that weight.", "The empty d shell of Ca is projected on for the shares, and not for the counts.", "The d shell of Ca is wide enough to take in part of the neighbours' states, so its weight at the Fermi level can be too high."], "structure": {"cell": {"a": 8.218, "b": 3.901, "c": 11.076}, "sites": [["Ca", "4c", 0.1175, 0.25, 0.1359], ["Mg", "4c", 0.4978, 0.25, 0.8882], ["Ge", "4c", 0.1771, 0.25, 0.8121], ["Ge", "4c", 0.242, 0.25, 0.4441]], "relaxed_in": "r²SCAN", "starting_structure": "a calculated one from the Alexandria database"}, "values": {"filled_shells": {"Ge 4s": {"electrons_per_atom": 1.6, "centre_eV": -8.96, "lower_mark_eV": -11.5, "upper_mark_eV": -4.3}, "Ge 4p": {"electrons_per_atom": 3.6, "centre_eV": -3.15, "lower_mark_eV": -7.0, "upper_mark_eV": -1.0}}, "states_at_the_fermi_level_per_eV_per_atom": 0.46, "mean_states_per_eV_per_atom_in_ranges_from_the_fermi_level": {"−1.5 to 0 eV": 0.28, "−0.3 to 0 eV": 0.34, "0 to 0.3 eV": 0.4, "0 to 1.5 eV": 0.38}, "shares_at_the_fermi_level_percent": {"Ge 4p": 47, "Ca 3d": 26, "Ge 4s": 7, "the rest": 19}, "states_at_the_fermi_level_per_eV_per_atom_of_its_element": {"Ca 3d": 0.48, "Ge 4s": 0.067, "Ge 4p": 0.43}}, "ground_state": {"method": "r²SCAN", "program": "our DFT code", "energy_above_hull_meV_per_atom": 72, "magnetic_order": "none"}, "notes_on_the_results": {"notes": ["Within 1.5 eV of the Fermi level the density of states, per eV and atom and averaged over about 0.1 eV, is highest (0.47) at +0.05 eV. Within 1.5 eV of the Fermi level it is lowest (0.14) at −0.40 eV."]}, "run_times": {"this_property": ["Our DFT code, r²SCAN single point with density of states, 2 runs (16 atoms, 180 k-points, 816-point k-mesh for the density of states): 84 s to 1.8 min each on 16 vCPUs (Intel Xeon).", "Of these, the runs added for the analysis of the shells (methods run: r²SCAN) used 29 vCPU-minutes.", "Of these, the runs added for the analysis of the Fermi level (methods run: r²SCAN) used 22 vCPU-minutes.", "A calculation may also rest on runs that weren't added for it."]}}